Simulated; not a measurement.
{"formula": "La3Ga2Si4", "space_group": "C2/m", "property": "plasma frequency and Fermi velocity", "method": {"name": "r²SCAN", "program": "The DFT code and BoltzTraP2 26.3.1", "known_error": "In our tests on 28 metals, its plasma frequencies missed the measured ones by 13% in the median and were mostly too high, most of all in the magnets Fe and FeSn, at 1.7 and 2.6 times the measured."}, "notes": ["BoltzTraP2 interpolated the bands from 760 irreducible k-points. The sums over the Fermi surface are at 300 K, without spin–orbit coupling. The plasma frequency is Drude's, unscreened. All electrons are taken to have one mean free path λ, which isn't calculated. Correlations that make electrons heavier are left out."], "structure": {"cell": {"a": 11.497, "b": 4.164, "c": 8.444, "beta": 95.86}, "sites": [["La", "2a", 0, 0, 0], ["La", "4i", 0.3343, 0, 0.3317], ["Ga", "4i", 0.3735, 0, 0.707], ["Si", "4i", 0.0428, 0, 0.3787], ["Si", "4i", 0.2877, 0, 0.959]], "relaxed_in": "r²SCAN", "starting_structure": "a calculated one from the Alexandria database"}, "values": {"plasma_frequency_eV": 3.84, "rms_fermi_velocity_1e5_m_per_s": 5.2, "resistivity_times_mean_free_path_1e-16_ohm_m2": 19.2, "lowest_plasma_frequency_eV": 3.17, "highest_plasma_frequency_eV": 4.34, "resistivity_times_mean_free_path_along_best_axis_1e-16_ohm_m2": 16.1, "resistivity_times_mean_free_path_along_worst_axis_1e-16_ohm_m2": 25.4}, "ground_state": {"method": "r²SCAN", "program": "dft", "energy_above_hull_meV_per_atom": 24, "magnetic_order": "none"}, "notes_on_the_results": {"notes": ["The plasma frequency is 4.34 eV along b, 3.93 at 13° from c and 3.17 at 13° from the normal to the bc plane, with a root mean square of 3.84. On their own k-mesh, these sums have 0.47 states per eV and atom at the Fermi level.", "The resistivity times λ is 16.1 × 10⁻¹⁶ Ω m² along b, 18.3 at 10° from c and 25.4 at 10° from the normal to the bc plane, with a harmonic mean of 19.2."]}, "run_times": {"this_property": ["r²SCAN single point with band energies, 5 runs (9 atoms, 240 k-points): from 10 s (bands at 112 k-points) to 22 s (bands at 760 k-points) on 16 vCPUs (AMD EPYC), summing to 87 s.", "BoltzTraP2, band interpolation and Boltzmann transport, 3 runs (9 atoms, 6 bands): from 5 s (112 irreducible k-points) to 5 s (760 irreducible k-points) on 4 vCPUs (AMD EPYC), summing to 15 s.", "Together these used 24 vCPU-minutes."]}}